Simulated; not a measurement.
{"formula": "K2CrO4", "space_group": "Pnma", "property": "lattice thermal conductivity", "of": {"temperature_K": 300}, "method": {"name": "the phonons' Boltzmann equation by relaxation times, with three-phonon and isotope scattering, and wave-like tunnelling between branches, on forces from r²SCAN", "program": "The DFT code and phono3py 4.13, with our own scripts for the force constants", "known_error": "In our tests near 300 K, some in PBEsol, crystals that were too anharmonic for this method or had imaginary modes came out at 0.3 to 4 times the measured value."}, "notes": ["An element's sites are numbered in the order in which the structure lists them.", "Wavevectors q are in the reciprocal axes of the conventional cell.", "The remaining notes are on the crystal's structure and ground state.", "In a chromate or an alkali metal's vanadate, the gap in r²SCAN can be too wide, as four were by 15 to 23% in our tests."], "caution": "Some of these results are doubtful; see the notes after them.", "structure": {"cell": {"a": 7.633, "b": 5.856, "c": 10.348}, "sites": [["K", "4c", 0.0128, 0.25, 0.198], ["K", "4c", 0.3364, 0.25, 0.9153], ["Cr", "4c", 0.2712, 0.25, 0.5781], ["O", "4c", 0.2001, 0.25, 0.4279], ["O", "4c", 0.4855, 0.25, 0.5813], ["O", "8d", 0.1959, 0.0214, 0.651]], "relaxed_in": "r²SCAN", "starting_structure": "a measured one from the Crystallography Open Database"}, "values": {"conductivity_W_per_m_K": null}, "ground_state": {"method": "r²SCAN", "program": "dft", "energy_above_hull_meV_per_atom": 0, "magnetic_order": "none"}, "notes_on_the_results": {"notes": ["The conductivity isn't settled, since the fitted force constants give imaginary phonons, among them one of 8i cm⁻¹ at q = (0, 0, 1/3) (in the Brillouin zone of Pnma), moving the atoms mostly along b, with 41% of its kinetic energy on O (20% on O3 and 16% on O2), 35% on K (18% on K2 and 17% on K1) and 23% on Cr, which may be the fit's error or a real instability.", "With the imaginary modes simply left out, phono3py gives 0.63 W/(m K) at 300 K, as a mean over directions, with principal values from 0.55 to 0.70. That is by relaxation times and tunnelling, and without four-phonon scattering. It may be far off, and counts as no value. In our test in DFT, five real crystals with modes of up to 110i cm⁻¹ came out at 0.3 to 1.9 times their measured conductivities.", "Its harmonic spectrum, by frozen waves, leaves it unsettled whether any mode is imaginary. The lowest came out at 4i cm⁻¹ at q = (0, 0, 1/5)."]}, "run_times": {"this_property": ["Drawing of randomly displaced supercells: 2 s on 4 vCPUs (Intel Xeon).", "r²SCAN single point, 50 runs: from 9 s (140 atoms, 1 k-point) to 57 s (140 atoms, 6 k-points) on 16 vCPUs (AMD EPYC), summing to 17 min.", "r²SCAN single point, 4 runs (84 atoms, 2 k-points): 20 to 25 s each on 4 vCPUs (AMD EPYC), summing to 93 s.", "r²SCAN DFPT permittivity and Born charges with their ground state (28 atoms, 24 k-points, further k-points of its own for the field's response): 20 s on 16 vCPUs (AMD EPYC).", "phono3py, harmonic phonons, after a fit of force constants to given forces (28 atoms, 175 q-points): 2.0 min on 16 vCPUs (AMD EPYC).", "phono3py, phonon Boltzmann transport by relaxation times with three-phonon scattering, after a fit of force constants to given forces (28 atoms, 175 q-points): 2.9 min on 16 vCPUs (AMD EPYC).", "Together these used 6.1 vCPU-hours."]}}